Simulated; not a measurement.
{"formula": "C18H13BrS", "space_group": "P-1", "property": "refractive index and optical absorption", "method": {"name": "r²SCAN+rVV10 by independent particles, moved to HSE06's gap, without excitons, local fields, phonons or spin–orbit coupling", "program": "dft", "known_error": "In our tests on three crystals of molecules or rare-gas atoms the refractive index was 6 to 9% too high, partly because their relaxed cells are denser than the measured ones."}, "notes": ["Local fields, which are strong in a molecule or a molecular ion, would lower the index most along its bonds, and can halve the birefringence.", "The onsets rest on HSE06's gap, which is too narrow in such crystals, and leave out excitons, which lower a real edge and so take back much of that error, or reverse it. In our two tests, that gap lay 0.3 and 0.4 eV above the measured edge of absorption.", "Coordinates of k are in the reciprocal axes of the conventional cell.", "The remaining notes are on the crystal's structure and ground state.", "In a crystal of molecules, the gap in r²SCAN+rVV10 was typically 35 to 45% narrower than by G₀W₀ in our tests."], "structure": {"cell": {"a": 7.189, "b": 9.185, "c": 10.725, "alpha": 78.9, "beta": 75.49, "gamma": 85.6}, "sites": [["C", "2i", 0.0275, 0.31, 0.002], ["C", "2i", 0.0305, 0.1859, 0.0987], ["C", "2i", 0.1219, 0.6652, 0.061], ["C", "2i", 0.1167, 0.9148, 0.8685], ["C", "2i", 0.1582, 0.5783, 0.6425], ["C", "2i", 0.1751, 0.7158, 0.5568], ["C", "2i", 0.207, 0.2909, 0.6532], ["C", "2i", 0.2114, 0.452, 0.5901], ["C", "2i", 0.2478, 0.7279, 0.4234], ["C", "2i", 0.2652, 0.8925, 0.9323], ["C", "2i", 0.2685, 0.7665, 0.0287], ["C", "2i", 0.2844, 0.2057, 0.5384], ["C", "2i", 0.2868, 0.4653, 0.4539], ["C", "2i", 0.3134, 0.6021, 0.3633], ["C", "2i", 0.3364, 0.3246, 0.4189], ["C", "2i", 0.4034, 0.5881, 0.2307], ["C", "2i", 0.4211, 0.3155, 0.2909], ["C", "2i", 0.4551, 0.4484, 0.1996], ["H", "2i", 0.0612, 0.2593, 0.707], ["H", "2i", 0.1052, 0.5766, 0.7466], ["H", "2i", 0.1488, 0.1673, 0.1463], ["H", "2i", 0.1426, 0.3882, 0.9749], ["H", "2i", 0.1252, 0.5673, 0.1352], ["H", "2i", 0.1137, 0.0133, 0.7947], ["H", "2i", 0.1303, 0.8162, 0.5969], ["H", "2i", 0.175, 0.1349, 0.5287], ["H", "2i", 0.2949, 0.2678, 0.725], ["H", "2i", 0.3774, 0.9732, 0.908], ["H", "2i", 0.4082, 0.1327, 0.5516], ["H", "2i", 0.4673, 0.2105, 0.2594], ["H", "2i", 0.4741, 0.558, 0.9011], ["S", "2i", 0.469, 0.7389, 0.0988], ["Br", "2i", 0.2486, 0.9267, 0.328]], "relaxed_in": "r²SCAN+rVV10", "starting_structure": "a measured one from the Crystallography Open Database"}, "values": {"refractive_index_at_long_wavelengths": 1.92, "electronic_permittivity": 3.68, "refractive_index_at_589_nm": 2.0, "refractive_index_at_589_nm_by_polarisation": {"at 4° from a": 1.81, "at 40° from c": 2.0, "at 48° from b": 2.16}, "birefringence_at_long_wavelengths": 0.295, "birefringence_at_589_nm": 0.351, "abbe_number": 15, "onset_of_direct_absorption_at_1_per_μm_eV": 3.48, "onset_above_band_gap_eV": 0.08, "onset_of_direct_absorption_at_10_per_μm_eV": 3.82, "direct_absorption_at_589_nm_per_μm": 0, "efficiency_of_an_ideal_solar_cell_0.5_μm_thick_by_direct_absorption_percent": 1.3}, "ground_state": {"method": "r²SCAN+rVV10", "program": "dft", "energy_above_hull_meV_per_atom": 165, "magnetic_order": "none"}, "notes_on_the_results": {"notes": ["Every transition is moved up by 0.77 eV, which makes the least direct gap 3.48 eV, as in HSE06. The band gap in HSE06 is 3.40 eV, and without phonons nothing is absorbed between the two.", "The transition across r²SCAN+rVV10's least direct gap, at the zone-boundary point k = (0, 0, 0.5), is weak: its Kane energy 2|p|²/m is 0.19 eV, as a mean over polarisations. The first transition at that point whose mean Kane energy is 1 eV or more lies 1.12 eV higher.", "Some polarisation reaches 1 per μm at 3.48 eV, and at 3.66 eV all of them do, a spread of 0.18 eV. The first polarisation lies at 31° from b and the last at 4° from a, 78° apart.", "Up to 10 eV, the mean ε₂, smoothed by 0.1 eV, has peaks of 3.3 at 3.9 eV, 4.6 at 5.0 eV, 3.2 at 6.0 eV and 1.7 at 8.5 eV."]}, "run_times": {"this_property": ["HSE06 single point with band energies (66 atoms, 18 k-points, bands at 7 k-points): 68 s on 32 vCPUs (Intel Xeon).", "r²SCAN+rVV10 single point with independent-particle optics (66 atoms, 32 k-points, 259 bands, k·p interpolation between the k-points): 50 s on 16 vCPUs (AMD EPYC).", "r²SCAN+rVV10 single point with independent-particle optics (66 atoms, 32 k-points, 1 k-point for the optics, 93 empty bands): 24 s on 16 vCPUs (AMD EPYC).", "Together these used 56 vCPU-minutes."]}}